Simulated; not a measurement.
{"formula": "C5H7N11O6", "space_group": "P-1", "property": "Bader charges", "method": {"name": "r²SCAN+rVV10, with Bader's analysis of the density", "program": "our DFT code", "known_error": "In our tests on over 100 crystals, our DFT code's and VASP's mean charges of an element differed by 0.01 e in the median, and by about 0.3 e at most, in perchlorates, where our DFT code's match a calculation with all the electrons."}, "notes": ["Sites are numbered by element in the order of the structure's list, and are given only where an element's atoms differ by 0.05 e or more.", "A Bader charge is not an oxidation state: in a salt it's usually smaller, and in an alloy it also counts how the atoms share the space.", "Our own script averages the atoms' charges, and gives any maximum of the density on a bond between two like atoms of a non-metal or metalloid to those atoms."], "caution": "The crystal's structure or ground state is in some doubt; see the notes after the results.", "structure": {"cell": {"a": 6.704, "b": 7.138, "c": 11.8, "alpha": 92.89, "beta": 102.14, "gamma": 88.89}, "sites": [["C", "2i", 0.1595, 0.1488, 0.1087], ["C", "2i", 0.2356, 0.9705, 0.476], ["C", "2i", 0.2635, 0.8899, 0.3686], ["C", "2i", 0.2685, 0.9853, 0.2636], ["C", "2i", 0.2739, 0.6998, 0.3873], ["H", "2i", 0.108, 0.3075, 0.9691], ["H", "2i", 0.1093, 0.7468, 0.977], ["H", "2i", 0.1297, 0.8744, 0.7221], ["H", "2i", 0.1539, 0.0744, 0.8006], ["H", "2i", 0.2533, 0.5622, 0.5401], ["H", "2i", 0.2939, 0.581, 0.3306], ["H", "2i", 0.4578, 0.1645, 0.0784], ["O", "2i", 0.0699, 0.4925, 0.778], ["O", "2i", 0.1972, 0.2118, 0.6048], ["O", "2i", 0.2483, 0.277, 0.4356], ["O", "2i", 0.3325, 0.561, 0.1374], ["O", "2i", 0.353, 0.5586, 0.7282], ["O", "2i", 0.3904, 0.7432, 0.0075], ["N", "2i", 0.0416, 0.2337, 0.0222], ["N", "2i", 0.0963, 0.0655, 0.1957], ["N", "2i", 0.1083, 0.9388, 0.7979], ["N", "2i", 0.2254, 0.1655, 0.5083], ["N", "2i", 0.2275, 0.8444, 0.5535], ["N", "2i", 0.2513, 0.6826, 0.4974], ["N", "2i", 0.2562, 0.4803, 0.7887], ["N", "2i", 0.3602, 0.1184, 0.1272], ["N", "2i", 0.3412, 0.3631, 0.8774], ["N", "2i", 0.4296, 0.0161, 0.2227], ["N", "2i", 0.4529, 0.6422, 0.0929]], "relaxed_in": "r²SCAN+rVV10", "starting_structure": "a measured one from the Crystallography Open Database"}, "values": {"mean_charges_e": {"C": 0.86, "H": 0.46, "O": -0.5, "N": -0.41}, "charges_of_unlike_sites_e": {"C1": 1.76, "C2": 0.9, "C3": 0.07, "C4": 1.1, "C5": 0.48, "H1": 0.5, "H2": 0.53, "H3": 0.46, "H4": 0.43, "H5": 0.52, "H6": 0.2, "H7": 0.55, "O1": -0.5, "O2": -0.47, "O3": -0.5, "O4": -0.47, "O5": -0.49, "O6": -0.59, "N1": -1.32, "N2": -0.92, "N3": -0.69, "N4": 0.32, "N5": -0.64, "N6": -0.81, "N7": 0.69, "N8": -0.89, "N9": -0.18, "N10": -0.71, "N11": 0.65}, "mean_basin_volumes_Å3": {"C": 7.5, "H": 3.1, "O": 15.3, "N": 11.2}}, "ground_state": {"method": "r²SCAN+rVV10", "program": "our DFT code", "energy_above_hull_meV_per_atom": 560, "magnetic_order": "none"}, "notes_on_the_results": {"notes": ["The remaining notes are on the crystal's structure and ground state.", "In our tests on crystals of molecules, so narrow a gap in r²SCAN+rVV10 was typically 25 to 40% narrower than HSE06's, which may itself be too narrow."]}, "run_times": {"this_property": ["Our DFT code, r²SCAN+rVV10 single point with Bader charges (58 atoms, 80 k-points): 49 s on 16 vCPUs (Intel Xeon)."]}}